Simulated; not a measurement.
{"formula": "CeNiAl", "space_group": "P-62m", "property": "Bader charges", "method": {"name": "r²SCAN, with Bader's analysis of the density", "program": "our DFT code", "known_error": "In our tests on over 100 crystals, our DFT code's and VASP's mean charges of an element differed by 0.01 e in the median, and by about 0.3 e at most, in perchlorates, where our DFT code's match a calculation with all the electrons."}, "notes": ["Sites are numbered by element in the order of the structure's list, and are given only where an element's atoms differ by 0.05 e or more.", "A Bader charge is not an oxidation state: in a salt it's usually smaller, and in an alloy it also counts how the atoms share the space.", "Our own script averages the atoms' charges, and gives any maximum of the density on a bond between two like atoms of a non-metal or metalloid to those atoms.", "Electrons between the atoms, as in an electride, count as an atom's unless the density has a maximum there.", "The remaining notes are on the crystal's structure and ground state.", "r²SCAN leaves the 4f electron of trivalent Ce at the Fermi level, which can make an insulator a metal. A partly filled 4f shell has several states in r²SCAN, and a calculation can end in one that is up to 0.1 eV per atom above the lowest."], "caution": "The crystal's structure or ground state is in some doubt; see the notes after the results.", "structure": {"cell": {"a": 6.88, "c": 4.01}, "sites": [["Ce", "3f", 0.4251, 0, 0], ["Ni", "1a", 0, 0, 0], ["Ni", "2d", "1/3", "2/3", 0.5], ["Al", "3g", 0.77, 0, 0.5]], "relaxed_in": "r²SCAN", "starting_structure": "a calculated one from the Materials Project"}, "values": {"mean_charges_e": {"Ce": 1.17, "Ni": -1.75, "Al": 0.58}, "charges_of_unlike_sites_e": {"Ni1": -2.52, "Ni2": -1.36}, "mean_basin_volumes_Å3": {"Ce": 20.2, "Ni": 20.8, "Al": 13.7}}, "ground_state": {"method": "r²SCAN", "program": "our DFT code", "energy_above_hull_meV_per_atom": 0, "magnetic_order": "none"}, "notes_on_the_results": {"notes": ["The remaining notes are on the crystal's structure and ground state.", "Learned potentials relaxed some other structures of this formula and put them higher, and DFT didn't calculate them, so one may still be lower."]}, "run_times": {"this_property": ["Our DFT code, r²SCAN single point with Bader charges (9 atoms, 588 k-points): 66 s on 4 vCPUs (AMD EPYC)."]}}